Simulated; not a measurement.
{"formula": "V4C3", "space_group": "Cmmm", "property": "electric field gradients and quadrupole couplings", "method": {"name": "r²SCAN", "program": "dft", "known_error": "In our tests on 74 crystals, 83 quadrupole couplings of various elements lay typically 10% from the measured ones, and within 25% four times in five, though small ones can be far off."}, "notes": ["The gradients are for atoms at rest. Vzz is the tensor's principal value of largest size. A coupling is the size of eQVzz/h, for the isotope's tabulated quadrupole moment Q (Stone, IAEA, INDC(NDS)-0833, 2021). A site's number counts its element's sites in the structure's order."], "caution": "Some of these results are doubtful; see the notes after them.", "values": {"sites": {"V1": {"Vzz_1e21_V_per_m2": -4.24, "asymmetry": 0.04, "Vzz_axis": "along b (towards a neighbouring C)", "isotope": "51V", "quadrupole_coupling_size_MHz": 5.34, "highest_NQR_line_MHz": 1.14}, "V2": {"Vzz_1e21_V_per_m2": 0.64, "asymmetry": 0.73, "Vzz_axis": "along b (towards a neighbouring C)", "isotope": "51V", "quadrupole_coupling_size_MHz": 0.808, "highest_NQR_line_MHz": 0.163}, "C1": {"Vzz_1e21_V_per_m2": -0.1, "asymmetry": 0.36}, "C2": {"Vzz_1e21_V_per_m2": -0.49, "asymmetry": 0.49}}}, "structure": {"cell": {"a": 5.757, "b": 8.237, "c": 2.911}, "sites": [["V", "4g", 0.2581, 0, 0], ["V", "4j", 0, 0.2578, 0.5], ["C", "2c", 0.5, 0, 0.5], ["C", "4e", 0.25, 0.25, 0]], "relaxed_in": "r²SCAN", "starting_structure": "a calculated one from the Alexandria database"}, "ground_state": {"method": "r²SCAN", "program": "dft", "energy_above_hull_meV_per_atom": 64, "magnetic_order": "none"}, "notes_on_the_results": {"notes": ["By Löwdin's projections, V1's d orbitals hold 3.85 electrons, and dxy + dx²−y² − (dxz + dyz)/2 − dz² is +0.02, with z along the axis of Vzz; V2's d orbitals hold 3.83 electrons, and dxy + dx²−y² − (dxz + dyz)/2 − dz² is −0.23, with z along the axis of Vzz. These counts move charge from anions to cations, so they compare only between sites with like neighbours, and to about 0.03 electron. A positive imbalance makes Vzz more positive, but uneven p orbitals, which aren't counted, often outweigh it.", "At C1 and C2, a coarser mesh of k-points may change the gradient by up to a quarter, or by 0.04 × 10²¹ V/m² where it is small."]}, "run_times": {"this_property": ["r²SCAN single point with electric field gradients, 2 runs (7 atoms): 6 s (2,662 k-points) and 8 s (5,488 k-points) on 16 vCPUs (AMD EPYC).", "r²SCAN single point (7 atoms, 1,296 k-points): 18 s on 4 vCPUs (AMD EPYC).", "Together these used 4.9 vCPU-minutes."]}}